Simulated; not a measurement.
{"formula": "Sc3Zn5", "space_group": "I4/mmm", "property": "Bader charges", "method": {"name": "r²SCAN, with Bader's analysis of the density", "program": "our DFT code", "known_error": "In our tests on over 100 crystals, our DFT code's and VASP's mean charges of an element differed by 0.01 e in the median, and by about 0.3 e at most, in perchlorates, where our DFT code's match a calculation with all the electrons."}, "notes": ["Sites are numbered by element in the order of the structure's list, and are given only where an element's atoms differ by 0.05 e or more.", "A Bader charge is not an oxidation state: in a salt it's usually smaller, and in an alloy it also counts how the atoms share the space.", "Our own script averages the atoms' charges, and gives any maximum of the density on a bond between two like atoms of a non-metal or metalloid to those atoms.", "Electrons between the atoms, as in an electride, count as an atom's unless the density has a maximum there."], "structure": {"cell": {"a": 4.517, "c": 13.344}, "sites": [["Sc", "2a", 0, 0, 0], ["Sc", "4e", 0, 0, 0.2624], ["Zn", "2b", 0, 0, 0.5], ["Zn", "8g", 0, 0.5, 0.1164]], "relaxed_in": "r²SCAN", "starting_structure": "a calculated one from the Alexandria database"}, "values": {"mean_charges_e": {"Sc": 1.42, "Zn": -0.85}, "charges_of_unlike_sites_e": {"Zn1": -0.22, "Zn2": -1.01}, "mean_basin_volumes_Å3": {"Sc": 11.9, "Zn": 20.1}}, "ground_state": {"method": "r²SCAN", "program": "our DFT code", "energy_above_hull_meV_per_atom": 46, "magnetic_order": "none"}, "run_times": {"this_property": ["Our DFT code, r²SCAN single point with Bader charges (8 atoms, 800 k-points): 14 s on 4 vCPUs (AMD EPYC)."]}}